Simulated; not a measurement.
{"step": "Rh(cod)(Cp)* → Rh(Cp)* + cod*", "covered_by": "CO*, 12 in the cell, or 7.6 a nm²", "abbreviations": {"cod": "1,5-cyclooctadiene, C8H12", "Cp": "cyclopentadienyl, C5H5"}, "face": "Rh(111)", "about": "Part of a network of reactions for the thermal atomic layer deposition of Rh on itself. The slab was cut from the crystal at rev-vdW-DF2's lattice (a = 3.811 Å), and is 6.6 Å thick, with its lowest 50% of atoms held. In rev-vdW-DF2's tests of this slab with Cl, CO and an adatom, a finer k-mesh than the energies' moved an energy of adsorption by up to 0.01 eV (0.6%), a wider cell (where the site was the same) by 0.04 eV (2.1%), and more held layers by 0.06 eV (3.0%), where the percentages are of those energies' mean size. The clean slab has no moment in rev-vdW-DF2, but r²SCAN+rVV10 has a magnetic state that is 3 meV an atom lower, which isn't used.", "method": "Plane-wave PAW DFT in our DFT code. rev-vdW-DF2 made the structures and vibrations, from starts that learned potentials proposed, and r²SCAN+rVV10, optB88-vdW and RPBE are single points on those structures. optB88-vdW is close kin to rev-vdW-DF2, so their agreement shows little. RPBE has no dispersion, so it binds large fragments too weakly, to the slab and to each other. A star marks what is adsorbed. Energies are electronic, with no zero-point energy unless they say so. PET-MAD ran with D3 dispersion. The slab is Rh100, with its lowest 50 atoms held, in a cell of 1.57 nm² by 25 Å, with a dipole correction. Its k-mesh is 2×2 shifted for structures and 3×3 for energies, which are extrapolated from a Gaussian smearing of 0.2 eV. Each energy had a search for lower electronic states. rev-vdW-DF2's also tested for a magnet, and the other methods have spin only where it found one. In a bond or a structure the slab's atoms are marked (s) and the layer's (l), and z is from the slab's highest atom under the layer alone. Atoms count as bonded within 1.22 times the sum of their covalent radii plus 0.1 Å, and hollows of different stacking aren't told apart. Wavenumbers are with the slab held still, so by the reduced mass the stretch of a bond to one of its atoms is too low, by up to about half where that atom is much the lighter. The layer is held still too, so the stretch of a heavy atom's bond to one of its light atoms can be several times too low. The layer's copies are spectators, and whatever the equation names is added to them. Every structure has that same count, which stay whole on the slab but are arranged anew, and its energy is taken against the layer alone, as its own search arranged it, which needn't be the lowest way. What is added can squeeze the spectators into the rest of a small cell, which can cost more than on a wide face at this coverage. Only a metal atom that is added, bare or in a complex, may bond to spectators, and not if one of its ligands is their like. Any other bond to one counts as another species, and so as another step. Whether such a layer would form, or last at a process's temperature, isn't tested here. Each reactant and product is at its lowest found, in a cell of its own with the whole layer. But Rh(cod)(Cp)* was sought by landing the free molecule, so a lower form may lie behind a barrier. A path may pass through such a form, and the values still count from the given one.", "the_layer_alone_in_rev-vdW-DF2": {"copies_by_their_bonds": {"C to 3 Rh": 9, "C to 1 Rh": 3}}, "search": "The learned potential PET-MAD began 64 scans, tried tops in 192 further arrangements of the spectators, and refined the lowest. DFT tried 3 of its lowest paths, and a lower one may exist. Moves between sites, of the spectators too, are taken to be faster than the step.", "known_errors": ["Against 15 barriers of small molecules on Ru, Rh, Ir and NiAl, derived from measurements (three are those of functionals that match molecular beams, one of them RPBE), the mean absolute error was 0.41 eV (46% of the mean size) in rev-vdW-DF2, 0.50 (55%) in r²SCAN+rVV10, 0.35 (39%) in optB88-vdW and 0.16 (18%) in RPBE. On average rev-vdW-DF2 put the 7 from the gas 0.56 eV (77%) too low, the 5 splittings on the surface 0.29 eV (31%) too low and the 3 recombinations 0.28 eV (22%) too high. In rev-vdW-DF2, 29 differences between them of over 0.2 eV (0.87 on average) were 58% off, and 86% had the right sign. So rev-vdW-DF2 missed our pass mark (0.2 eV and 25%, with differences under 50% off and 85% right in sign). RPBE met it. Trends between faces are barely tested. No measured case had a halogen, a precursor or a large ligand, or was on Mo or a silicide.", "In all 26 whole reactions that were checked against tabulated enthalpies (of metal halides, carbonyls and RuO₄), all four methods put the way from the gaseous precursor to the film too far uphill, by a mean 1.6 to 1.9 eV a molecule (47% to 57% of the mean size). Their spread doesn't show this error, and how it's shared among the steps is unknown.", "That check is of clean faces. Among spectators only two values were checked, water's binding among O on Ru and CO's barrier to burning among O on Rh (with 0.44 of a layer, against the measured 0.5), and the mean absolute error was 0.18 eV (20% of the mean size) in rev-vdW-DF2, 0.33 (37%) in r²SCAN+rVV10, 0.18 (21%) in optB88-vdW and 0.27 (30%) in RPBE. These are too few for a pass.", "A lower arrangement may exist. A fragment that is no step's reactant has seldom had such a start.", "Of 161 random states and tops on covered faces, a search twice as long from another seed found one lower by over 0.1 eV for 29 (18%), by 1.12 eV at most, and only a higher one for 25. It found one for 1 of the 2 that had none.", "In 14 random cases with no spin in the narrower cells, VASP's r²SCAN+rVV10 gave the saddles' heights over their two ends within 0.008 eV of this program's on average (1.0% of their mean size), and 0.04 eV at worst."], "outcome": "The top is a saddle that was converged on DFT's forces, with a negative curvature along its mode. DFT relaxations from its two sides gave the structures before and after it. Those could stop at 0.05 eV/Å, so either may be a shelf and no true minimum. It's the highest point of a path of several stages, not all of which DFT followed. The reactants are still whole on both sides of this saddle, so it only changes how they're bound. A further search went on from there towards the products, and its top lies 0.76 eV lower in rev-vdW-DF2.", "top_above_the_reactants_eV": {"covered": {"rev-vdW-DF2": 2.29, "r²SCAN+rVV10": 2.29, "optB88-vdW": 2.11, "RPBE": 3.17, "range": "1.06 eV, 43% of their mean size (0.18 eV without RPBE)"}, "clean": {"rev-vdW-DF2": 1.72, "r²SCAN+rVV10": 1.81, "optB88-vdW": 1.58, "RPBE": 2.06}}, "top_above_the_free_molecule_eV": {"covered": {"rev-vdW-DF2": -0.19, "r²SCAN+rVV10": -0.67, "optB88-vdW": -0.36, "RPBE": 3.29, "range": "3.96 eV, 351% of their mean size (0.48 eV without RPBE)", "signs": "differ, but only by RPBE's"}, "clean": {"rev-vdW-DF2": 0.18, "r²SCAN+rVV10": -0.12, "optB88-vdW": 0.08, "RPBE": 2.24}}, "rise_of_the_top_from_the_clean_face_eV": {"rev-vdW-DF2": -0.37, "r²SCAN+rVV10": -0.54, "optB88-vdW": -0.44, "RPBE": 1.05, "range": "1.59 eV, 265% of their mean size (0.17 eV without RPBE)", "signs": "differ, but only by RPBE's"}, "rates": {"about": "By transition-state theory, at kT/h over the highest in free energy of the top and the two sides, with no tunnelling, diffusion or count of equivalent paths. Where two fragments meet, a constant is per site, and is to be multiplied by both coverages. The adsorbate's atoms vibrate harmonically on a rigid slab, with imaginary modes and those under 50 cm⁻¹ raised to that, which understates the entropy of what is loosely bound. They leave out the layer's own vibrations and the entropy of its arrangements. The products apart have no energy here, so no rise to them is counted.", "°C": [200, 300, 400], "forward": {"rev-vdW-DF2_zero_point_change_to_the_top_eV": -0.11, "rev-vdW-DF2_prefactor_over_the_top_at_300_°C_per_s": "5.5e+12", "log10_rate_constant_per_s": {"rev-vdW-DF2": [-10.6, -6.5, -3.6], "r²SCAN+rVV10": [-10.5, -6.4, -3.5], "optB88-vdW": [-8.6, -4.8, -2.2], "RPBE": [-19.9, -14.1, -10.1], "range": [11.3, 9.3, 7.9], "range_without_RPBE": [2.0, 1.7, 1.4]}}, "from_the_gas": {"about": "Of an ideal gas that is trapped at every collision, and then either leaves or takes this step, on 15 sites a nm². It assumes a free way to where the path begins, which may be a ready hole in the layer, so the real chance may be orders of magnitude lower.", "collisions_per_site_and_s_at_10_Pa": [4900.0, 4400.0, 4100.0], "log10_chance_per_collision_if_the_way_in_is_free": {"rev-vdW-DF2": [-3.1, -3.4, -3.6], "r²SCAN+rVV10": [0.0, -0.1, -0.3], "optB88-vdW": [-1.3, -1.9, -2.4], "RPBE": [-40.2, -34.0, -29.7], "range": [40.2, 33.9, 29.4], "range_without_RPBE": [3.1, 3.3, 3.3]}}}, "in_rev-vdW-DF2": {"apart": {"Rh(cod)(Cp)*": "C to 1 Rh (×5)"}, "along_the_path": {"before": {"eV_against_the_top_on_the_structures_mesh": -0.94, "parting_Rh1–C14_Å": 2.13, "bonded": "C to 1 Rh"}, "top": {"eV_against_the_top_on_the_structures_mesh": 0.0, "parting_Rh1–C14_Å": 2.27, "bonded": "C to 1 Rh (×2)"}, "after": {"eV_against_the_top_on_the_structures_mesh": -0.63, "parting_Rh1–C14_Å": 2.24, "bonded": "Rh to 1 Rh; C to 1 Rh (×2); H to 1 Rh"}}, "at_the_top": {"bonds_to_the_slab_Å": {"C12–Rh(s)": [2.13], "C14–Rh(s)": [2.25]}, "own_bonds_Å": {"C2–C4": 1.36, "C4–C6": 1.5, "C6–C9": 1.54, "Rh1–C12": 2.48, "C9–C12": 1.52, "Rh1–H13": 2.01, "C12–H13": 1.17, "Rh1–C14": 2.27, "C12–C14": 1.47, "Rh1–H15": 1.91, "C14–H15": 1.18, "C14–C16": 1.51, "C2–C19": 1.49, "C16–C19": 1.55, "Rh1–C22": 2.19, "Rh1–C24": 2.23, "C22–C24": 1.44, "Rh1–C26": 2.23, "C24–C26": 1.42, "Rh1–C28": 2.21, "C26–C28": 1.43, "Rh1–C30": 2.19, "C22–C30": 1.43, "C28–C30": 1.44}, "bader_charge_e": 0.87, "bader_charges_e": {"Rh1": 0.47, "C2": -0.04, "C4": -0.05, "C6": 0.04, "C9": 0.04, "C12": -0.14, "C14": -0.22, "C16": 0.05, "C19": 0.04, "C22": -0.05, "C24": -0.05, "C26": -0.06, "C28": -0.06, "C30": -0.05}, "work_function_eV": {"the_layer_alone": 6.87, "with_it": 5.05}, "wavenumbers_cm-1": "160i 51 67 83 86 99 118 124 134 154 169 187 206 233 287 295 314 318 348 361 409 468 503 520 563 601 663 673 712 743 790 793 798 809 814 828 835 860 862 885 900 919 953 963 969 985 992 1003 1038 1042 1045 1073 1104 1110 1140 1165 1169 1202 1226 1239 1248 1272 1291 1306 1322 1329 1335 1347 1387 1390 1409 1411 1413 1424 1466 1577 2148 2281 2908 2921 2971 2991 3004 3019 3042 3045 3048 3063 3109 3132 3145 3161 3171", "to_the_nearest_spectators_Å": ["H11–O(l) 2.20", "H18–O(l) 2.26", "H27–O(l) 2.37"], "structure_Å": "Rh1 0.00 0.00 3.08; C2 1.80 1.01 5.05; H3 1.64 0.16 5.73; C4 0.82 1.95 4.99; H5 -0.06 1.83 5.63; C6 0.87 3.23 4.22; H7 1.40 4.00 4.81; H8 -0.16 3.61 4.10; C9 1.53 3.16 2.83; H10 1.21 4.06 2.28; H11 2.62 3.22 2.90; C12 1.16 1.92 2.02; H13 0.01 1.73 2.06; C14 1.93 0.67 2.11; H15 1.36 -0.31 1.78; C16 3.16 0.44 2.97; H17 3.29 -0.65 3.07; H18 4.06 0.81 2.46; C19 3.12 1.08 4.38; H20 3.87 0.54 4.98; H21 3.46 2.12 4.32; C22 -0.70 -2.07 3.13; H23 -0.40 -2.82 2.41; C24 -1.86 -1.22 3.05; H25 -2.60 -1.24 2.24; C26 -1.89 -0.39 4.19; H27 -2.63 0.38 4.40; C28 -0.77 -0.75 5.01; H29 -0.53 -0.31 5.98; C30 -0.02 -1.78 4.36; H31 0.88 -2.27 4.71; Rh(s) 1.07 2.39 -0.05; Rh(s) 2.40 0.14 -0.02; O(l) 4.79 3.31 2.56; O(l) 6.31 0.72 2.56; O(l) -4.00 0.92 2.54"}}, "notes": ["On the clean face, the reactants are still whole on both sides of the saddle, so it only changes how they're bound.", "In RPBE the reactant lies above the free molecule at this structure, so barriers and rates from that state mean little there."], "doubts": ["The barrier to getting through the layer from the gas has no estimate here, and may be what limits this step."], "run_times": ["a search for a fragment's layers with the learned potential PET-MAD (162 atoms): 3,281 s on 16 vCPUs (AMD EPYC).", "anneals by molecular dynamics, and relaxations with a learned potential, and not DFT (124 atoms): 139 s on one shared H100.", "relaxations with a learned potential, and not DFT (124 atoms): 2 s on one shared H100.", "rev-vdW-DF2 relaxation of a slab in our DFT code, 4 runs (124 atoms): 182 to 451 s each on 16 vCPUs (AMD EPYC, Intel Xeon).", "rev-vdW-DF2 single point on a slab in our DFT code, with a search for lower electronic states, 3 runs (124 to 155 atoms): 210 to 2,208 s each on 16 vCPUs (Intel Xeon).", "a search for a fragment's poses with the learned potential PET-MAD (131 atoms): 1,422 s on 16 vCPUs (AMD EPYC).", "a search for a step's saddles with the learned potential PET-MAD, 3 runs (131 to 155 atoms): 3,025 to 13,872 s each on 16 vCPUs (AMD EPYC, Intel Xeon).", "a search for a fragment's poses among spectators with the learned potential PET-MAD (155 atoms): 828 s on 16 vCPUs (AMD EPYC).", "rev-vdW-DF2 search for a saddle and its ends in our DFT code, with the learned potential PET-MAD choosing the steps, 2 runs (155 atoms): 1,944 to 4,846 s each on 16 vCPUs (AMD EPYC, Intel Xeon).", "r²SCAN+rVV10 single point on a slab in our DFT code, with a search for lower electronic states, 2 runs (124 to 155 atoms): 574 to 634 s each on 16 vCPUs (AMD EPYC).", "optB88-vdW single point on a slab in our DFT code, with a search for lower electronic states, 2 runs (124 to 155 atoms): 137 to 226 s each on 16 vCPUs (AMD EPYC).", "RPBE single point on a slab in our DFT code, with a search for lower electronic states, 2 runs (124 to 155 atoms): 93 to 184 s each on 16 vCPUs (AMD EPYC, Intel Xeon).", "rev-vdW-DF2 force constants of an adsorbate by finite differences in our DFT code, 6 runs (155 atoms): 1,228 to 1,431 s each on 16 vCPUs (AMD EPYC)."]}